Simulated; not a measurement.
{"formula": "Tb3Cu4Ge4", "space_group": "Immm", "property": "electric field gradients and quadrupole couplings", "method": {"name": "r²SCAN", "program": "our DFT code", "known_error": "In our tests on 74 crystals, 83 quadrupole couplings of various elements lay typically 10% from the measured ones, and within 25% four times in five, though small ones can be far off."}, "notes": ["The gradients are for atoms at rest. Vzz is the tensor's principal value of largest size. A coupling is the size of eQVzz/h, for the isotope's tabulated quadrupole moment Q (Stone, IAEA, INDC(NDS)-0833, 2021). A site's number counts its element's sites in the structure's order.", "In our tests on five metals of lanthanides with 4f in the core, each relaxed in both codes, our DFT code's and VASP's gradients at atoms other than the lanthanide and Pt differed by up to a quarter, and small ones and their asymmetries by more.", "Any hyperfine field from the 4f moments of Tb is left out.", "The remaining notes are on the crystal's structure and ground state.", "Tb is calculated as trivalent, with its 4f electrons held in the core, so their moment and levels are left out. Its PAW file is pslibrary's, regenerated with an added f projector that was set by agreement with VASP."], "caution": "Some of these results are doubtful; see the notes after them.", "structure": {"cell": {"a": 4.191, "b": 6.619, "c": 13.901}, "sites": [["Tb", "2a", 0, 0, 0], ["Tb", "4j", 0.5, 0, 0.3689], ["Cu", "8l", 0, 0.3117, 0.3317], ["Ge", "4h", 0, 0.1905, 0.5], ["Ge", "4i", 0, 0, 0.2166]], "relaxed_in": "r²SCAN", "starting_structure": "a measured one from the Crystallography Open Database"}, "values": {"sites": {"Tb1": {"Vzz_1e21_V_per_m2": null}, "Tb2": {"Vzz_1e21_V_per_m2": null}, "Cu": {"Vzz_1e21_V_per_m2": -1.74, "asymmetry": 0.72, "Vzz_axis": "at 51° to its shortest bond (to Ge)", "isotope": "63Cu", "quadrupole_coupling_size_MHz": 9.25, "highest_NQR_line_MHz": 5.02}, "Ge1": {"Vzz_1e21_V_per_m2": 7.65, "asymmetry": 0.56, "isotope": "73Ge", "quadrupole_coupling_size_MHz": 36.3, "highest_NQR_line_MHz": 5.89}, "Ge2": {"Vzz_1e21_V_per_m2": 7.47, "asymmetry": 0.7, "isotope": "73Ge", "quadrupole_coupling_size_MHz": 35.4, "highest_NQR_line_MHz": 5.66}}}, "ground_state": {"method": "r²SCAN", "program": "our DFT code", "energy_above_hull_meV_per_atom": 0, "magnetic_order_without_4f_moments": "none"}, "notes_on_the_results": {"notes": ["In 10²¹ V/m², Vzz comes out as +5.94 (asymmetry 0.98) at Tb1 and +6.6 (asymmetry 0.14) at Tb2. That isn't given as a value, since the 4f electrons are frozen as a round shell, which leaves out their own gradient.", "By Löwdin's projections, Cu's d orbitals hold 9.71 electrons, and dxy + dx²−y² − (dxz + dyz)/2 − dz² is +0.01, with z along the axis of Vzz. These counts move charge from anions to cations, so they compare only between sites with like neighbours, and to about 0.03 electron. A positive imbalance makes Vzz more positive, but uneven p orbitals, which aren't counted, often outweigh it.", "At Ge1 and Ge2, a coarser mesh of k-points may change the gradient by up to a quarter, or by 0.04 × 10²¹ V/m² where it is small.", "Where the asymmetry is near 1, Vzz's sign and axis say little."]}, "run_times": {"this_property": ["Our DFT code, r²SCAN single point with electric field gradients (11 atoms, 1,024 k-points): 26 s on 16 vCPUs (AMD EPYC).", "Our DFT code, r²SCAN single point with electric field gradients (11 atoms, 480 k-points): 47 s on 4 vCPUs (AMD EPYC).", "Our DFT code, r²SCAN single point (11 atoms, 480 k-points): 43 s on 4 vCPUs (AMD EPYC).", "Together these used 13 vCPU-minutes."]}}